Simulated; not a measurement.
{"step": "CH3I* → CH3* + I*", "face": "CoSi(100)", "about": "Part of a network of reactions for the thermal atomic layer deposition of CoSi on itself. The slab was cut from the crystal at rev-vdW-DF2's lattice (a = 4.419 Å), and is 7.5 Å thick, with its lowest 50% of atoms held and Co and Si outermost. In rev-vdW-DF2 it had the lowest surface energy, by only 1 to 3%, of 29 endings of 6 low-index faces that aren't polar, each in its smallest cell, at chemical potentials midway between those of the film's equilibria with its two neighbouring solids. In rev-vdW-DF2's tests of this slab with Cl, CO and an adatom, a finer k-mesh than the energies' moved an energy of adsorption by up to 0.008 eV (0.5%), a wider cell (where the site was the same) by 0.005 eV (0.3%), and more held layers by 0.01 eV (0.7%), where the percentages are of those energies' mean size. The clean slab has no moment in rev-vdW-DF2, but r²SCAN+rVV10 has a magnetic state that is 20 meV an atom lower, which isn't used.", "method": "Plane-wave PAW DFT in our DFT code. rev-vdW-DF2 made the structures and vibrations, from starts that learned potentials proposed, and r²SCAN+rVV10, optB88-vdW and RPBE are single points on those structures. optB88-vdW is close kin to rev-vdW-DF2, so their agreement shows little, and RPBE has no dispersion, so it binds large fragments too weakly. A star marks what is adsorbed. Each fragment is alone in its cell on a clean face, where a film that grows is crowded and rough. Energies are electronic, with no zero-point energy unless they say so. The slab is Co48Si48, with its lowest 48 atoms held, in a cell of 1.17 nm² by 25 Å, with a dipole correction. Its k-mesh is 2×2 shifted for structures and 3×3 for energies, which are extrapolated from a Gaussian smearing of 0.2 eV. Each energy had a search for lower electronic states. rev-vdW-DF2's also tested for a magnet, and the other methods have spin only where it found one. Wavenumbers are with the slab held still, so by the reduced mass the stretch of a bond to one of its atoms is too low, by up to about half where that atom is much the lighter. Reactants and products are each at their lowest found, and apart, from runs that aren't among those timed here. Free molecules and solids were relaxed in rev-vdW-DF2 too, in cells and meshes of their own, and each method has one cutoff for them and the slab. Atoms count as bonded within 1.22 times the sum of their covalent radii plus 0.1 Å, and hollows of different stacking aren't told apart.", "search": "The learned potential PET-MAD began 18 scans and 40 guesses with the bonds half made, and refined the lowest, which it also tried at 24 other places. Another learned potential climbed from 32 copies of the lowest tops. DFT tried 2 of the lowest paths, and a lower one may exist. Moves between sites and conformers are taken to be faster than the step. One calculator jumped between all these structures, which is the likely cause of any warning on its trajectory's energy.", "known_errors": ["Against 15 barriers of small molecules on Ru, Rh, Ir and NiAl, derived from measurements (three are those of functionals that match molecular beams, one of them RPBE), the mean absolute error was 0.41 eV (46% of the mean size) in rev-vdW-DF2, 0.50 (55%) in r²SCAN+rVV10, 0.35 (39%) in optB88-vdW and 0.16 (18%) in RPBE. On average rev-vdW-DF2 put the 7 from the gas 0.56 eV (77%) too low, the 5 splittings on the surface 0.29 eV (31%) too low and the 3 recombinations 0.28 eV (22%) too high. In rev-vdW-DF2, 29 differences between them of over 0.2 eV (0.87 on average) were 58% off, and 86% had the right sign. So rev-vdW-DF2 missed our pass mark (0.2 eV and 25%, with differences under 50% off and 85% right in sign). RPBE met it. Trends between faces are barely tested. No measured case had a halogen, a precursor or a large ligand, or was on Mo or a silicide.", "A random 162 steps were searched again on PET-MAD alone, about three times as hard and from another seed. In rev-vdW-DF2 its top was over 0.1 eV lower (about 14% of a typical barrier) in 24, and that much higher in 11. Only 10 of the lower ones were converged saddles that lead to the products, and those were at most 0.5 eV lower.", "As a test of the program alone, VASP made r²SCAN+rVV10 single points on the same structures for 1099 steps of smaller fragments without spin. Its barriers differed from our DFT code's by a mean 0.004 eV (0.6% of their mean size), and by at most 0.03."], "outcome": "The top is a saddle that was converged on DFT's forces, with a negative curvature along its mode. DFT relaxations from its two sides gave the structures before and after it. Those could stop at 0.05 eV/Å, so either may be a shelf and no true minimum.", "top_above_the_reactants_eV": {"rev-vdW-DF2": 0.51, "r²SCAN+rVV10": 0.58, "optB88-vdW": 0.51, "RPBE": 0.67, "range": "0.16 eV, 28% of their mean size (0.07 eV without RPBE)"}, "top_above_the_free_molecule_eV": {"rev-vdW-DF2": -0.53, "r²SCAN+rVV10": -0.57, "optB88-vdW": -0.54, "RPBE": 0.3, "range": "0.87 eV, 179% of their mean size (0.04 eV without RPBE)", "signs": "differ, but only by RPBE's"}, "reaction_energy_eV": {"rev-vdW-DF2": -1.04, "r²SCAN+rVV10": -1.21, "optB88-vdW": -1.02, "RPBE": -0.93, "range": "0.28 eV, 27% of their mean size (0.19 eV without RPBE)", "signs": "agree"}, "rates": {"about": "By transition-state theory, at kT/h over the highest in free energy of the top and the two sides, with no tunnelling, diffusion or count of equivalent paths. Where two fragments meet, a constant is per site, and is to be multiplied by both coverages. The adsorbate's atoms vibrate harmonically on a rigid slab, with imaginary modes and those under 50 cm⁻¹ raised to that, which understates the entropy of what is loosely bound.", "°C": [200, 300, 400], "forward": {"rev-vdW-DF2_zero_point_change_to_the_top_eV": -0.06, "rev-vdW-DF2_prefactor_over_the_top_at_300_°C_per_s": "1.3e+12", "log10_rate_constant_per_s": {"rev-vdW-DF2": [7.4, 8.2, 8.8], "r²SCAN+rVV10": [6.6, 7.6, 8.3], "optB88-vdW": [7.3, 8.2, 8.8], "RPBE": [5.6, 6.8, 7.6], "range": [1.8, 1.4, 1.2], "range_without_RPBE": [0.8, 0.6, 0.5]}}, "backward": {"rev-vdW-DF2_zero_point_change_to_the_top_eV": -0.03, "rev-vdW-DF2_prefactor_over_the_top_at_300_°C_per_s": "1.2e+13", "log10_rate_constant_per_s": {"rev-vdW-DF2": [-3.2, -0.3, 1.7], "r²SCAN+rVV10": [-5.7, -2.4, 0.0], "optB88-vdW": [-3.0, -0.1, 1.9], "RPBE": [-3.8, -0.8, 1.3], "range": [2.7, 2.3, 1.9], "range_without_RPBE": [2.7, 2.3, 1.9]}}, "from_the_gas": {"about": "Of an ideal gas that is trapped at every collision, and then either leaves or takes this step, on 15 sites a nm².", "collisions_per_site_and_s_at_10_Pa": [6800.0, 6200.0, 5700.0], "log10_chance_per_collision": {"rev-vdW-DF2": [0.0, 0.0, 0.0], "r²SCAN+rVV10": [0.0, 0.0, 0.0], "optB88-vdW": [0.0, 0.0, 0.0], "RPBE": [-6.4, -5.7, -5.2], "range": [6.4, 5.7, 5.2], "range_without_RPBE": [0.0, 0.0, 0.0]}}}, "in_rev-vdW-DF2": {"apart": {"CH3I*": "I to 1 Co", "CH3*": "C to 1 Co and 1 Si; H to 1 Co", "I*": "I to 1 Co and 1 Si"}, "along_the_path": {"before": {"eV_against_the_top_on_the_structures_mesh": -0.48, "parting_C1–I5_Å": 2.17, "bonded": "I to 1 Co"}, "top": {"eV_against_the_top_on_the_structures_mesh": 0.0, "parting_C1–I5_Å": 2.61, "bonded": "I to 1 Co"}, "after": {"eV_against_the_top_on_the_structures_mesh": -1.19, "parting_C1–I5_Å": 4.02, "bonded": "C to 1 Co; I to 1 Co and 1 Si"}}, "at_the_top": {"bonds_to_the_slab_Å": {"I5–Co(s)": [2.57]}, "own_bonds_Å": {"C1–H2": 1.09, "C1–H3": 1.08, "C1–H4": 1.1, "C1–I5": 2.61}, "bader_charge_e": -0.13, "bader_charges_e": {"C1": -0.22, "H2": 0.07, "H3": 0.09, "H4": 0.06, "I5": -0.12}, "work_function_eV": {"clean": 4.79, "with_it": 4.63}, "d_band_centre_of_the_bonded_atoms_when_clean_eV": -1.05, "largest_move_of_a_slab_atom_Å": 0.19, "wavenumbers_cm-1": "345i 32 55 103 123 215 267 658 775 784 1293 1350 2842 3094 3204", "structure_Å": "C1 0.00 0.00 2.20; H2 -0.21 -0.49 3.15; H3 -0.61 0.85 1.92; H4 0.67 -0.54 1.51; I5 2.05 1.58 2.55; Co(s) 2.45 2.12 0.08"}}, "notes": ["No barrier was sought between the gas and its adsorbed state."], "run_times": ["a search for a fragment's poses with the learned potential PET-MAD (101 atoms): 330 s on 16 vCPUs (AMD EPYC).", "a search for a step's saddles with the learned potential PET-MAD (101 atoms): 867 s on 16 vCPUs (AMD EPYC).", "rev-vdW-DF2 search for a saddle and its ends in our DFT code, with the learned potential PET-MAD choosing the steps (101 atoms): 988 s on 16 vCPUs (AMD EPYC).", "rev-vdW-DF2 relaxation of a slab in our DFT code (96 atoms): 26 s on 16 vCPUs (AMD EPYC).", "rev-vdW-DF2 single point on a slab in our DFT code, with a search for lower electronic states, 3 runs (96 to 101 atoms): 18 to 839 s each on 16 vCPUs (AMD EPYC).", "r²SCAN+rVV10 single point on a slab in our DFT code, with a search for lower electronic states, 2 runs (96 to 101 atoms): 173 to 253 s each on 16 vCPUs (AMD EPYC).", "optB88-vdW single point on a slab in our DFT code, with a search for lower electronic states, 2 runs (96 to 101 atoms): 42 to 82 s each on 16 vCPUs (AMD EPYC).", "RPBE single point on a slab in our DFT code, with a search for lower electronic states, 2 runs (96 to 101 atoms): 36 to 71 s each on 16 vCPUs (AMD EPYC).", "searches for saddles and their ends with a learned potential, and not DFT (101 atoms): 29 s on one shared H100.", "rev-vdW-DF2 force constants of an adsorbate by finite differences in our DFT code (101 atoms): 945 s on 16 vCPUs (AMD EPYC)."]}